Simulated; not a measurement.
{"formula": "GdDyCu2O2Se2", "space_group": "P4mm", "property": "effective masses", "method": {"name": "r²SCAN without spin–orbit coupling or phonons, as the bare bands' conductivity masses, averaged over each edge's carriers at 300 K", "program": "Our DFT code and BoltzTraP2 26.3.1", "known_error": "We have no test on magnets, whose masses depend strongly on the functional."}, "notes": ["A carrier's mass is the harmonic mean over directions.", "The distance to the next band is the least at one k-point, among the states within 0.1 eV of the edge.", "Spin–orbit coupling on its heavy atoms can change the masses markedly.", "Real 4f levels, which are left out, can lie within the gap, and then take the place of a band edge.", "The moments are held in their order, which a real crystal may have lost at 300 K. Another order, even of nearly the same energy, can halve or double a heavy mass.", "The remaining notes are on the crystal's structure and ground state.", "Dy is calculated as trivalent, with its 4f electrons held in the core, so their moment and levels are left out. Its PAW file is pslibrary's, regenerated with an added f projector that was set by agreement with VASP.", "r²SCAN binds monovalent Cu in oxides too weakly against divalent Cu and the metal, by about 0.1 eV for each Cu atom in our test against measurement. So it makes Cu₂O unstable against CuO and Cu, though the real one is stable.", "The gap in r²SCAN is typically 20 to 30% too narrow, by our tests.", "r²SCAN can choose the wrong magnetic order, or give one to a crystal that really has none."], "values": {"electron_mass_mₑ": 0.29, "electron_masses_by_direction_mₑ": {"in the ab plane": 0.25, "along c": 0.42}, "electron_density_of_states_mass_mₑ": 0.28, "effective_density_of_conduction_states_at_300_K_per_cm3": 3.8e+18, "distance_to_the_next_conduction_band_of_its_spin_eV": 0.45, "hole_mass_mₑ": 0.85, "hole_masses_by_direction_mₑ": {"in the ab plane": 0.62, "along c": 3.0}, "hole_density_of_states_mass_mₑ": 2.4, "effective_density_of_valence_states_at_300_K_per_cm3": 9.2e+19, "distance_to_the_next_valence_band_of_its_spin_eV": 0.0}, "structure": {"cell": {"a": 3.885, "c": 8.734}, "sites": [["Gd", "1a", 0, 0, 0], ["Dy", "1b", 0.5, 0.5, 0.2607], ["Cu", "2c", 0.5, 0, 0.6306], ["O", "2c", 0.5, 0, 0.1344], ["Se", "1a", 0, 0, 0.4508], ["Se", "1b", 0.5, 0.5, 0.8116]], "relaxed_in": "r²SCAN", "starting_structure": "a calculated one from the Open Quantum Materials Database"}, "ground_state": {"method": "r²SCAN", "program": "our DFT code", "energy_above_hull_meV_per_atom": 6, "magnetic_order_without_the_4f_moments_of_Dy": "antiferromagnetic"}, "notes_on_the_results": {"notes": ["Two bands of one spin meet at the valence top, to within 5 meV.", "The magnetic cell is twice as large as the crystal's primitive cell. That folds the bands, so the next band can be the same one, brought from another wavevector."]}, "run_times": {"this_property": ["Our DFT code, r²SCAN single point with band energies, 6 runs (16 atoms, 150 k-points, spin-polarised): from 25 s (bands at 30 k-points) to 3.7 min (bands at 320 k-points) on 16 vCPUs (Intel Xeon), summing to 13 min.", "BoltzTraP2, band interpolation and Boltzmann transport (16 atoms, 6 bands, 622 irreducible k-points): 12 s on 4 vCPUs (AMD EPYC).", "Together these used 3.4 vCPU-hours."]}}